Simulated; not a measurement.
{"material": "amorphous Ga₀.₆Ca₀.₄O₁.₁₁N₀.₁₂ on GaN", "family": "amorphous insulators on GaN and silicon carbide", "design": {"channel": "GaN", "host": "Ga", "guest": "Ca", "share": 0.4, "nitrogen": 0.1}, "what": "one cell of amorphous Ga₀.₆Ca₀.₄O₁.₁₁N₀.₁₂", "formula": "Ca22Ga33N7O61", "method": "Quenched from the melt with the learned potential PET-MAD, which also gave the vibrations, and relaxed with its cell in r²SCAN (our DFT code). The gap with vibrations is from one snapshot, so its difference from the gap at rest is noisy. A gap is at Γ. It passes over one filled level for every 20 anions, and up to as many empty ones that are spread over fewer than ten atoms. The optical permittivity is from r²SCAN in VASP.", "check_against_measurements": {"summary": "Barriers for holes were compared with 18 photoemission values from three groups, mostly of simple oxides on GaN. A change of insulator within one group's values was 0.63 eV off, against 1.03 eV for predicting no change, but among the metal oxides alone it was hardly better than predicting no change. Barriers for electrons failed the same check (1.6 eV off, no better than no change), and oxynitrides, the interface's own dipole and the other properties are unchecked.", "properties": {"barrier for holes": {"bar": "missed, with an error in a change of 0.63 eV, where 0.5 was allowed and predicting no change gives 1.03", "least_change_taken_as_resolved": "0.65 eV"}}, "failed": {"barrier for electrons": "an error in a change of 1.63 eV, against a bar of 0.50 and 1.60 for predicting no change"}}, "known_limit": "Against 12 measured cases on GaN and SiC, ten of this method's conduction edges were within about 0.8 eV, as often high as low. MgO's was about 3 eV too low, and that of an oxide of Al and Ti 1.5 eV too high. So a change in the barrier for electrons between insulators was no better than predicting none.", "caveats": ["By our own rule, a cell is partly crystallised if its cations' strongest Bragg peak is over half a perfect crystal's. Glassy ones have 0.15 to 0.4 of it, and some lie between.", "The hybrid's gaps of these glasses can miss those of real films by about 2 eV either way. Silica's is 9.9 eV against a measured 8.9 (Afanas'ev and Stesmans, 2000), and MgO's barriers on GaN are 2.3 eV for holes and 0.1 for electrons, against a measured 1.2 and 2.8 (Supardan and colleagues, 2019)."], "quench_ps": 14.1, "partly_crystallised": false, "density_g_cm3": 4.061, "optical_permittivity_zz": 3.39, "gap_ev": {"r2scan": 2.565, "hse06": 3.539, "dielectric_dependent_pbe0": 4.664, "dielectric_dependent_pbe0_with_vibrations": 4.419}, "cations": {"Ca": {"anions_around": 5.545, "median_bond_angstrom": 2.364}, "Ga": {"anions_around": 4.061, "median_bond_angstrom": 1.872}}, "largest_force_left_ev_angstrom": 0.03, "structure_from_learned_potential": {"lattice_angstrom": [[12.04, 0.0, 0.0], [0.0, 12.04, 0.0], [0.0, 0.0, 12.04]], "sites_fractional": [["Ga", 0.3028, 0.116, 0.4199], ["O", 0.5347, 0.0915, 0.7399], ["N", 0.0179, 0.5166, 0.1798], ["O", 0.3551, 0.4365, 0.9434], ["O", 0.5708, 0.3716, 0.4045], ["O", 0.9878, 0.2286, 0.7986], ["O", 0.0721, 0.5451, 0.9187], ["Ga", 0.1445, 0.6927, 0.6445], ["O", 0.6094, 0.1869, 0.5344], ["Ga", 0.5134, 0.6691, 0.8971], ["O", 0.3584, 0.2226, 0.0556], ["N", 0.0215, 0.7771, 0.0161], ["O", 0.5245, 0.3316, 0.7591], ["O", 0.0462, 0.9051, 0.4382], ["Ca", 0.4392, 0.871, 0.033], ["O", 0.2547, 0.8892, 0.9879], ["Ga", 0.2454, 0.4387, 0.5901], ["Ca", 0.6125, 0.3906, 0.5845], ["Ga", 0.8622, 0.3031, 0.7327], ["Ga", 0.8383, 0.8198, 0.7529], ["O", 0.214, 0.056, 0.7909], ["Ga", 0.027, 0.238, 0.9475], ["Ga", 0.007, 0.0581, 0.4538], ["Ca", 0.2607, 0.6044, 0.8954], ["Ga", 0.0205, 0.8814, 0.2837], ["Ga", 0.2681, 0.3487, 0.0381], ["Ca", 0.0968, 0.4042, 0.7793], ["Ga", 0.0219, 0.6478, 0.376], ["O", 0.7693, 0.0874, 0.0657], ["Ca", 0.2795, 0.8774, 0.7847], ["Ca", 0.038, 0.0666, 0.7206], ["Ca", 0.3281, 0.6386, 0.4323], ["Ga", 0.545, 0.2135, 0.3991], ["O", 0.1422, 0.742, 0.7922], ["Ga", 0.7605, 0.5521, 0.3861], ["Ga", 0.3995, 0.1383, 0.1791], ["Ca", 0.3977, 0.4071, 0.3087], ["O", 0.5864, 0.1872, 0.9556], ["O", 0.2435, 0.4056, 0.1765], ["O", 0.6024, 0.9569, 0.5038], ["Ga", 0.9304, 0.6971, 0.1164], ["O", 0.2531, 0.7745, 0.579], ["Ca", 0.5663, 0.9045, 0.7741], ["N", 0.9407, 0.7456, 0.2752], ["Ga", 0.9486, 0.8298, 0.5335], ["O", 0.3922, 0.8238, 0.2083], ["Ca", 0.638, 0.7339, 0.5425], ["N", 0.241, 0.648, 0.0894], ["O", 0.9046, 0.6812, 0.7796], ["O", 0.6992, 0.6551, 0.2937], ["Ga", 0.748, 0.9504, 0.457], ["Ca", 0.6611, 0.5671, 0.108], ["O", 0.1645, 0.303, 0.9369], ["Ca", 0.5199, 0.8925, 0.3306], ["Ca", 0.8968, 0.525, 0.603], ["O", 0.508, 0.0359, 0.1361], ["O", 0.7922, 0.7944, 0.1125], ["O", 0.1873, 0.5521, 0.6814], ["O", 0.8013, 0.35, 0.6004], ["Ga", 0.2811, 0.9198, 0.2547], ["O", 0.711, 0.5569, 0.528], ["O", 0.6782, 0.2066, 0.3034], ["Ca", 0.8054, 0.2278, 0.4666], ["Ga", 0.1727, 0.5473, 0.1942], ["O", 0.9945, 0.1676, 0.5682], ["O", 0.7557, 0.2242, 0.806], ["O", 0.9761, 0.295, 0.3495], ["Ga", 0.3675, 0.8623, 0.53], ["Ga", 0.651, 0.3546, 0.2721], ["Ca", 0.2282, 0.0749, 0.9804], ["Ga", 0.0767, 0.2647, 0.4737], ["O", 0.6653, 0.6885, 0.9173], ["O", 0.3831, 0.1371, 0.5491], ["O", 0.4041, 0.5853, 0.278], ["O", 0.8585, 0.5849, 0.0342], ["Ga", 0.5194, 0.064, 0.5854], ["O", 0.4526, 0.5705, 0.7956], ["O", 0.9718, 0.0064, 0.2158], ["Ca", 0.5158, 0.3529, 0.0081], ["O", 0.4943, 0.6694, 0.0536], ["Ga", 0.623, 0.0606, 0.0347], ["O", 0.0223, 0.6907, 0.5392], ["O", 0.1048, 0.3803, 0.5646], ["Ga", 0.7233, 0.8184, 0.9754], ["O", 0.6095, 0.9232, 0.9649], ["O", 0.3312, 0.9549, 0.3998], ["O", 0.782, 0.4337, 0.2816], ["Ga", 0.3802, 0.6673, 0.1589], ["O", 0.808, 0.8044, 0.4759], ["Ga", 0.7835, 0.7806, 0.2762], ["O", 0.4212, 0.9382, 0.6478], ["O", 0.3465, 0.4627, 0.4871], ["Ca", 0.7908, 0.065, 0.2468], ["N", 0.1465, 0.1398, 0.4042], ["O", 0.0501, 0.1093, 0.0209], ["Ga", 0.9448, 0.4299, 0.2861], ["O", 0.1614, 0.605, 0.3431], ["O", 0.4355, 0.794, 0.8559], ["N", 0.4104, 0.1895, 0.3252], ["O", 0.5547, 0.4089, 0.1745], ["O", 0.9196, 0.5344, 0.4071], ["O", 0.6997, 0.8058, 0.6969], ["O", 0.2943, 0.3593, 0.7171], ["O", 0.7037, 0.9067, 0.3036], ["Ca", 0.9272, 0.9658, 0.0308], ["Ca", 0.3423, 0.171, 0.722], ["Ga", 0.0208, 0.694, 0.881], ["Ca", 0.7669, 0.2707, 0.9897], ["O", 0.6781, 0.4329, 0.9725], ["Ca", 0.0905, 0.1532, 0.2155], ["O", 0.909, 0.4432, 0.7717], ["N", 0.8541, 0.053, 0.4294], ["Ga", 0.1691, 0.7877, 0.0686], ["O", 0.8292, 0.8878, 0.8894], ["O", 0.9445, 0.8991, 0.6682], ["Ga", 0.6066, 0.208, 0.8029], ["Ga", 0.9805, 0.4846, 0.0317], ["Ca", 0.7815, 0.5473, 0.8669], ["O", 0.1554, 0.8447, 0.2207], ["O", 0.9381, 0.3371, 0.0215], ["Ga", 0.4086, 0.4254, 0.7957], ["O", 0.4661, 0.7669, 0.4645], ["O", 0.2648, 0.0545, 0.1821]]}, "structure_after_r2scan": {"lattice_angstrom": [[11.892, 0.047, -0.083], [0.047, 12.155, 0.078], [-0.083, 0.078, 12.042]], "sites_fractional": [["Ga", 0.3027, 0.1158, 0.4157], ["O", 0.5319, 0.0947, 0.7388], ["N", 0.0156, 0.5208, 0.1803], ["O", 0.3539, 0.4349, 0.9433], ["O", 0.5739, 0.3708, 0.4021], ["O", 0.9894, 0.2309, 0.7976], ["O", 0.0737, 0.5415, 0.9214], ["Ga", 0.1462, 0.6905, 0.647], ["O", 0.6098, 0.1878, 0.5342], ["Ga", 0.5117, 0.6713, 0.8969], ["O", 0.3598, 0.2241, 0.0567], ["N", 0.0202, 0.7724, 0.0166], ["O", 0.5282, 0.338, 0.7598], ["O", 0.0482, 0.9053, 0.4396], ["Ca", 0.4402, 0.869, 0.033], ["O", 0.2534, 0.8892, 0.9893], ["Ga", 0.246, 0.4373, 0.589], ["Ca", 0.6106, 0.3926, 0.5821], ["Ga", 0.8622, 0.3049, 0.7318], ["Ga", 0.8392, 0.8181, 0.7527], ["O", 0.2123, 0.0551, 0.7912], ["Ga", 0.0267, 0.2374, 0.9472], ["Ga", 0.0098, 0.0579, 0.4525], ["Ca", 0.2629, 0.6041, 0.9028], ["Ga", 0.0206, 0.88, 0.2859], ["Ga", 0.2681, 0.349, 0.0402], ["Ca", 0.0996, 0.4047, 0.7821], ["Ga", 0.0222, 0.6484, 0.3801], ["O", 0.771, 0.0851, 0.0631], ["Ca", 0.2759, 0.8767, 0.7827], ["Ca", 0.0335, 0.0666, 0.7239], ["Ca", 0.3315, 0.6376, 0.4371], ["Ga", 0.5479, 0.2141, 0.3964], ["O", 0.1442, 0.7364, 0.7946], ["Ga", 0.7577, 0.5549, 0.3859], ["Ga", 0.4012, 0.1372, 0.1784], ["Ca", 0.398, 0.4086, 0.31], ["O", 0.5859, 0.1866, 0.9537], ["O", 0.2425, 0.4074, 0.1767], ["O", 0.6014, 0.9615, 0.5011], ["Ga", 0.9331, 0.6907, 0.1191], ["O", 0.2531, 0.7756, 0.5826], ["Ca", 0.5652, 0.9062, 0.7728], ["N", 0.941, 0.7453, 0.2768], ["Ga", 0.9512, 0.8306, 0.5355], ["O", 0.3944, 0.8234, 0.2086], ["Ca", 0.6393, 0.7341, 0.5426], ["N", 0.2413, 0.6487, 0.0935], ["O", 0.9037, 0.6791, 0.7801], ["O", 0.6953, 0.66, 0.2953], ["Ga", 0.749, 0.9512, 0.4557], ["Ca", 0.663, 0.5652, 0.1073], ["O", 0.1654, 0.2998, 0.9386], ["Ca", 0.5207, 0.8934, 0.3315], ["Ca", 0.8977, 0.5247, 0.6031], ["O", 0.5087, 0.0344, 0.1343], ["O", 0.7912, 0.7909, 0.1117], ["O", 0.1855, 0.5488, 0.6783], ["O", 0.8023, 0.3511, 0.598], ["Ga", 0.2821, 0.9197, 0.2525], ["O", 0.7103, 0.5576, 0.5284], ["O", 0.6802, 0.21, 0.2993], ["Ca", 0.8057, 0.2267, 0.468], ["Ga", 0.1729, 0.5488, 0.1967], ["O", 0.9979, 0.1651, 0.5681], ["O", 0.7564, 0.225, 0.8049], ["O", 0.9711, 0.2981, 0.3498], ["Ga", 0.3665, 0.8633, 0.5297], ["Ga", 0.6518, 0.3574, 0.2694], ["Ca", 0.2291, 0.0746, 0.9792], ["Ga", 0.076, 0.2632, 0.4713], ["O", 0.6651, 0.6879, 0.9162], ["O", 0.3791, 0.1384, 0.5475], ["O", 0.4053, 0.5857, 0.2828], ["O", 0.8575, 0.5833, 0.032], ["Ga", 0.5178, 0.0662, 0.5839], ["O", 0.4475, 0.5729, 0.7995], ["O", 0.9716, 0.0043, 0.2153], ["Ca", 0.5163, 0.3508, 0.0089], ["O", 0.4933, 0.67, 0.0535], ["Ga", 0.623, 0.0584, 0.0316], ["O", 0.0226, 0.6906, 0.5402], ["O", 0.1065, 0.3779, 0.5598], ["Ga", 0.7237, 0.8161, 0.9735], ["O", 0.6094, 0.9225, 0.9634], ["O", 0.3315, 0.9559, 0.3978], ["O", 0.779, 0.443, 0.2761], ["Ga", 0.3825, 0.6683, 0.163], ["O", 0.8082, 0.8072, 0.4798], ["Ga", 0.7826, 0.7816, 0.2727], ["O", 0.4198, 0.9402, 0.646], ["O", 0.3551, 0.4623, 0.4935], ["Ca", 0.7902, 0.0663, 0.2453], ["N", 0.145, 0.1403, 0.3997], ["O", 0.0481, 0.1067, 0.0178], ["Ga", 0.9429, 0.434, 0.2875], ["O", 0.1623, 0.6019, 0.3469], ["O", 0.4343, 0.7965, 0.8555], ["N", 0.4118, 0.1893, 0.323], ["O", 0.5503, 0.412, 0.1736], ["O", 0.9186, 0.5356, 0.408], ["O", 0.6979, 0.8063, 0.6972], ["O", 0.2937, 0.3584, 0.7185], ["O", 0.7053, 0.9082, 0.302], ["Ca", 0.9274, 0.962, 0.0307], ["Ca", 0.3375, 0.1707, 0.7193], ["Ga", 0.0209, 0.69, 0.8831], ["Ca", 0.7681, 0.2678, 0.989], ["O", 0.6797, 0.4303, 0.9743], ["Ca", 0.0881, 0.1513, 0.2106], ["O", 0.9077, 0.4429, 0.7729], ["N", 0.8549, 0.0535, 0.4285], ["Ga", 0.1689, 0.7876, 0.0698], ["O", 0.8291, 0.8863, 0.8879], ["O", 0.9471, 0.8975, 0.6704], ["Ga", 0.6053, 0.2093, 0.8012], ["Ga", 0.98, 0.4821, 0.0329], ["Ca", 0.7784, 0.5457, 0.8655], ["O", 0.1556, 0.8448, 0.2209], ["O", 0.9406, 0.3347, 0.0263], ["Ga", 0.408, 0.4275, 0.7958], ["O", 0.4659, 0.7687, 0.4656], ["O", 0.2647, 0.0546, 0.1808]]}, "run_times": ["r²SCAN and HSE06 on the channel's crystal in our DFT code (4 atoms): 11 s on 16 vCPUs (Intel Xeon).", "melt, quench and vibrations of the glass with PET-MAD, 6 runs (123 atoms): 1,200 to 4,309 s each on 4 vCPUs (AMD EPYC, Intel Xeon).", "r²SCAN relaxation of the glass in our DFT code, 6 runs (123 atoms): 210 to 453 s each on 16 vCPUs (AMD EPYC, Intel Xeon).", "levels of the glass in our DFT code, once with HSE06 and twice with dielectric-dependent PBE0, 6 runs (123 atoms): 663 to 2,049 s each on 16 vCPUs (Intel Xeon).", "melt and quench of the insulator on the channel with PET-MAD, 10 runs (304 atoms): 701 to 2,039 s each on 16 vCPUs (AMD EPYC, Intel Xeon).", "r²SCAN relaxation of the stack in our DFT code, 10 runs (394 atoms): 457 to 940 s each on 16 vCPUs (Intel Xeon)."]}